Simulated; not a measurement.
{"formula": "CaLaY2Sb4", "space_group": "P2/m", "property": "plasma frequency and Fermi velocity", "method": {"name": "r²SCAN+rVV10", "program": "The DFT code and BoltzTraP2 26.3.1", "known_error": "In our tests on 28 metals, its plasma frequencies missed the measured ones by 13% in the median and were mostly too high, most of all in the magnets Fe and FeSn, at 1.7 and 2.6 times the measured."}, "notes": ["BoltzTraP2 interpolated the bands from 241 irreducible k-points. The sums over the Fermi surface are at 300 K, without spin–orbit coupling. The plasma frequency is Drude's, unscreened. All electrons are taken to have one mean free path λ, which isn't calculated. Correlations that make electrons heavier are left out."], "values": {"plasma_frequency_eV": 2.7, "rms_fermi_velocity_1e5_m_per_s": 4.65, "resistivity_times_mean_free_path_1e-16_ohm_m2": 34.4, "lowest_plasma_frequency_eV": 2.4, "highest_plasma_frequency_eV": 2.84, "resistivity_times_mean_free_path_along_best_axis_1e-16_ohm_m2": 31.3, "resistivity_times_mean_free_path_along_worst_axis_1e-16_ohm_m2": 42.8}, "structure": {"cell": {"a": 7.671, "b": 4.452, "c": 7.828, "beta": 109.27}, "sites": [["Ca", "1a", 0, 0, 0], ["La", "1e", 0.5, 0.5, 0], ["Y", "1f", 0, 0.5, 0.5], ["Y", "1g", 0.5, 0, 0.5], ["Sb", "2m", 0.2436, 0, 0.7369], ["Sb", "2n", 0.2528, 0.5, 0.2625]], "relaxed_in": "r²SCAN+rVV10", "starting_structure": "a calculated one from the Alexandria database"}, "ground_state": {"method": "r²SCAN+rVV10", "program": "dft", "energy_above_hull_meV_per_atom": 52, "magnetic_order": "none"}, "notes_on_the_results": {"notes": ["The plasma frequency is 2.84 eV along b, 2.82 at 6° from a and 2.40 at 6° from the normal to the ab plane, with a root mean square of 2.70. On their own k-mesh, these sums have 0.41 states per eV and atom at the Fermi level.", "The resistivity times λ is 31.3 × 10⁻¹⁶ Ω m² at 3° from a, 31.4 along b and 42.8 at 3° from the normal to the ab plane, with a harmonic mean of 34.4."]}, "run_times": {"this_property": ["r²SCAN+rVV10 single point with band energies, 3 runs (8 atoms, 200 k-points): from 10 s (bands at 241 k-points) to 15 s (bands at 320 k-points) on 16 vCPUs (AMD EPYC), summing to 39 s.", "BoltzTraP2, band interpolation and Boltzmann transport, 2 runs (8 atoms, 5 bands): 4 s (91 irreducible k-points) and 4 s (241 irreducible k-points) on 4 vCPUs (AMD EPYC).", "Together these used 11 vCPU-minutes."]}}